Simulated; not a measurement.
{"formula": "SrMn2F6", "space_group": "C2/m", "property": "electronic permittivity and Born charges", "method": {"name": "HSE06 perturbation theory, with the ions held, on the structure from r²SCAN+U (U = 1.7 eV on Mn), in its magnetic order and averaged over that order's domains", "program": "dft", "known_error": "In our tests of HSE06 on 15 magnetic insulators, beside four in which it gave no value or didn't finish, the electronic permittivity was typically 6% from the measured one, and no crystal's mean error was much over 10%, except in two compounds of Eu, whose values were 20 and 51% too high."}, "notes": ["The indices and the reflectance, at normal incidence, hold well below the gap and above the vibrations, and the polarisability is by Clausius and Mossotti's relation. A single permittivity is a mean over directions, and the single index and the reflectance follow from the mean electronic permittivity. The principal indices are listed lowest first, and the birefringence is their spread.", "Tensors have x along a and y in the plane of a and b, and a Born tensor is that of the atom at its site's listed position, with a row for each direction of the field. An element's sites are numbered in the structure's order.", "The structure's stability wasn't tested in HSE06.", "The remaining notes are on the crystal's structure and ground state.", "In our tests on five chlorides and bromides, the gap in r²SCAN with a U was up to 1.5 eV too narrow. We have tested no fluoride, whose gap may be several eV too narrow.", "r²SCAN+U can choose the wrong magnetic order, or give one to a crystal that really has none."], "structure": {"cell": {"a": 10.799, "b": 4.085, "c": 7.48, "beta": 120.36}, "sites": [["Sr", "2a", 0, 0, 0], ["Mn", "4i", 0.1753, 0, 0.6046], ["F", "4i", 0.0174, 0, 0.6877], ["F", "4i", 0.2692, 0, 0.3973], ["F", "4i", 0.351, 0, 0.8973]], "relaxed_in": "r²SCAN+U (U = 1.7 eV on Mn)", "starting_structure": "a calculated one from the Alexandria database"}, "values": {"electronic_permittivity": 2.06, "refractive_index": 1.44, "principal_refractive_indices": [1.426, 1.44, 1.444], "birefringence": 0.018, "reflectance_below_the_gap": 0.032, "electronic_polarisability_Å3_per_formula_unit": 8.9, "electronic_permittivity_tensor": [[2.05, 0, 0.02], [0, 2.09, 0], [0.02, 0, 2.06]], "born_charges_e": [{"site": "Sr", "mean": 2.42, "tensor": [[2.14, 0, -0.07], [0, 2.55, 0], [0.03, 0, 2.56]]}, {"site": "Mn", "mean": 2.24, "tensor": [[2.33, 0, 0.12], [0, 2.2, 0], [0.07, 0, 2.18]]}, {"site": "F1", "mean": -1.14, "tensor": [[-1.46, 0, 0.09], [0, -0.65, 0], [0.13, 0, -1.32]]}, {"site": "F2", "mean": -1.16, "tensor": [[-0.99, 0, 0.11], [0, -1.59, 0], [0.11, 0, -0.88]]}, {"site": "F3", "mean": -1.15, "tensor": [[-0.95, 0, -0.29], [0, -1.24, 0], [-0.33, 0, -1.26]]}]}, "ground_state": {"method": "r²SCAN+U", "program": "dft", "energy_above_hull_meV_per_atom": 39, "magnetic_order": "antiferromagnetic"}, "run_times": {"this_property": ["HSE06 single point (18 atoms, 12 k-points, spin-polarised): 31 s on 16 vCPUs (Intel Xeon).", "HSE06 DFPT permittivity and Born charges with their ground state (18 atoms, 12 k-points, further k-points of its own for the field's response, spin-polarised): 15 min on 16 vCPUs (Intel Xeon).", "Together these used 4.2 vCPU-hours."]}}